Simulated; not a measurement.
{"material": "amorphous As₁₇Ge₁₁Si₁₀Se₆₂", "nominal_atomic_percent": {"As": 17.0, "Ge": 11.0, "Se": 62.0, "Si": 10.0}, "how_its_cells_were_made": "A learned potential (a NEP) cooled 6 melts of about 100 atoms (starting temperature 1200 K) at 0.7 K/ps, under 0.3 GPa, and another, PET-MAD, annealed them. VASP, in r²SCAN+rVV10 without spin, then relaxed each glass's atoms and volume at 0 K. The melts were cooled under a load, which was chosen to bring six trial glasses near their measured densities. So fast a quench leaves more disorder than a real glass has, and the composition may really crystallise or unmix.", "cell": "Number 6 of 6. One cell's values scatter about the glass's.", "atoms_in_the_cell": {"As": 18, "Ge": 11, "Se": 63, "Si": 10}, "structure": {"method": "A learned potential's quench, last relaxed in r²SCAN+rVV10 by our DFT code.", "cubic_cell_side_angstrom": 14.652, "positions_angstrom": {"As": [[8.09, 13.75, 11.12], [8.77, 9.02, 3.42], [5.01, 11.61, 9.47], [10.8, 1.97, 6.01], [0.38, 14.14, 1.08], [2.29, 14.14, 9.08], [2.18, 4.21, 3.97], [2.17, 10.65, 5.65], [12.13, 2.01, 3.92], [2.21, 2.8, 1.86], [8.45, 11.23, 4.53], [11.18, 5.06, 9.75], [7.39, 0.5, 6.9], [3.05, 11.52, 2.89], [10.67, 9.45, 6.43], [9.97, 7.3, 7.55], [13.96, 8.44, 5.37], [13.83, 12.54, 6.46]], "Ge": [[13.89, 0.69, 8.02], [8.45, 9.31, 10.51], [4.94, 0.72, 7.24], [0.2, 8.57, 13.8], [11.95, 8.81, 14.4], [2.57, 7.39, 11.26], [5.53, 12.02, 6.23], [13.77, 5.01, 4.57], [6.99, 5.88, 4.29], [10.08, 11.5, 12.94], [3.08, 10.92, 10.91]], "Se": [[11.83, 11.18, 14.47], [13.67, 3.84, 14.11], [7.96, 8.45, 8.39], [10.01, 1.6, 2.8], [0.76, 11.5, 3.83], [9.33, 12.59, 2.74], [10.11, 7.59, 0.59], [1.62, 8.34, 5.93], [5.78, 4.08, 9.33], [3.84, 13.67, 5.98], [8.35, 7.49, 12.05], [10.54, 4.7, 12.07], [4.42, 0.55, 9.54], [4.57, 2.23, 2.04], [0.13, 0.08, 5.94], [1.09, 0.67, 13.78], [2.03, 7.08, 13.58], [12.94, 9.71, 7.19], [4.9, 7.5, 10.74], [9.91, 13.83, 12.74], [4.29, 6.27, 7.05], [12.89, 13.26, 8.59], [7.1, 0.33, 4.54], [13.01, 8.12, 12.38], [1.03, 11.47, 7.58], [4.2, 10.25, 12.93], [12.28, 2.43, 7.85], [2.19, 5.36, 10.08], [13.51, 4.66, 10.3], [10.46, 10.55, 10.78], [0.44, 3.25, 5.39], [7.91, 1.53, 10.91], [1.34, 0.85, 2.87], [1.89, 12.97, 11.2], [11.37, 7.43, 9.47], [3.01, 9.44, 1.66], [0.65, 5.81, 2.94], [1.47, 9.22, 10.27], [11.68, 4.38, 3.67], [3.96, 2.67, 6.27], [3.23, 12.82, 0.85], [7.47, 2.08, 14.6], [0.61, 10.93, 13.71], [10.59, 14.19, 5.9], [12.72, 0.33, 0.83], [13.72, 8.3, 1.24], [7.39, 12.83, 7.51], [13.37, 6.39, 6.44], [8.12, 10.76, 14.05], [5.31, 5.21, 14.26], [7.39, 4.27, 5.98], [0.89, 1.41, 9.56], [6.09, 11.21, 4.08], [12.48, 1.41, 11.88], [11.04, 8.71, 4.14], [7.6, 7.96, 5.25], [4.45, 2.23, 12.75], [6.69, 10.81, 11.05], [8.11, 5.23, 2.3], [6.2, 13.66, 12.62], [4.85, 6.24, 3.29], [4.8, 10.17, 7.59], [6.44, 8.34, 0.73]], "Si": [[5.38, 4.28, 7.08], [5.37, 2.97, 0.06], [6.51, 1.25, 12.69], [2.71, 10.81, 14.52], [9.29, 14.48, 4.04], [8.34, 8.5, 14.09], [12.57, 3.68, 12.13], [4.3, 5.82, 9.32], [6.21, 6.18, 1.43], [13.64, 1.56, 13.83]]}}, "density": {"method": "The volume that VASP's r²SCAN+rVV10 gave after the learned potential's quench.", "known_error": "It was about 4% under the measured density in 32 chalcogenide glasses and films.", "g_per_cm3": 3.91}, "thermal_conductivity": {"method": "Calculated by the harmonic theory of Allen and Feldman, in r²SCAN+rVV10 without spin, by our plane-wave PAW DFT code. That relaxed the cell's atoms again at its volume, to 0.003 eV/Å, and found its force constants by perturbation theory, at 300 eV and Γ. They were interpolated to 4×4×4 wavevectors, with the long-ranged forces of the Born charges. A mode's diffusivity sums its couplings to the others by the heat flux, and we gave that sum's delta function a Gaussian's standard deviation of 0.42 meV, which is four spacings of the lower half of the modes. The modes have Bose–Einstein statistics, and the structure is frozen at every temperature. Anharmonicity, the long free paths of sound waves, any electrons' heat and a film's interfaces are left out.", "known_error": "It usually reads low, and it failed its check on changes. For about 35 chalcogenide glasses and films at room temperature, it gave a median of about 0.75 of the measured value, and 0.6 to 1.15 for eight in ten. Most bulk selenides read about 0.7, as did Ge₂Sb₂Te₅, the best-measured film, while one laboratory's films and two Te-rich glasses mostly read high. It followed the changes among bulk Ge–Ga–Se glasses, but among like tellurides it did worse than assuming none. Other temperatures are unchecked, and many such glasses soften or crystallise below 600 K.", "at_300_k_w_per_m_k": 0.144, "along_x_y_and_z_at_300_k_w_per_m_k": [0.146, 0.161, 0.126], "by_temperature_w_per_m_k": {"100 K": 0.129, "150 K": 0.137, "200 K": 0.141, "250 K": 0.143, "300 K": 0.144, "400 K": 0.146, "500 K": 0.146, "600 K": 0.147}}, "dielectric_response": {"method": "Perturbation theory in r²SCAN+rVV10 by our DFT code, on one shifted k-point, with the ions' part from the harmonic modes at Γ. One soft mode can dominate that part in a cell.", "known_error": "These weren't checked against measurements, and defect levels in a quenched cell's gap can inflate them. In 99 chalcogenide cells the electronic constant was a median 6% above that of a method in VASP, and the static one 9%.", "electronic_dielectric_constant": 5.91, "static_dielectric_constant": 7.66, "mean_born_charges_e": {"As": 1.4, "Ge": 2.31, "Se": -1.18, "Si": 2.39}}, "run_times": ["r²SCAN+rVV10 relaxation, perturbation theory with a field and Allen–Feldman sums in our DFT code (102 atoms): 1,171 s on 16 vCPUs (AMD EPYC)."]}